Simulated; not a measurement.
{"material": "TiNiGa on ZnO(0001)", "family": "contacts to zinc oxide and gallium oxide", "design": {"semiconductor": "ZnO", "face": "(0001)", "contact": "TiNiGa"}, "name": "TiNiGa on ZnO(0001)", "semiconductor": "ZnO", "semiconductor_face": "(0001)", "contact": "TiNiGa", "contact_structure": "relaxed from COD 1522447", "contact_space_group": "P-62m", "spin": "collinear, started from parallel moments", "terminating_element": null, "segregated_element": null, "method": "Periodic cells of alternating semiconductor and contact, each with two interfaces and its own orientation of the contact, which takes the strain. The learned potential PET-MAD chose each cell's endings and arrangement. Our DFT code then relaxed all but the semiconductor's middle in r²SCAN (PAW, 480 eV). A barrier joins r²SCAN's Fermi level to the bulk's HSE06 band edges through the electrostatic potential in that middle, with spin–orbit coupling in the valence edge. It is the named face's, and the interface energy is the mean of that face's and the opposite one's. The interface energy is against the bulk semiconductor and the strained contact, whose strain energy is r²SCAN's, at the chemical potentials given, which are in the middle of any range that is left free, and against the pure element for any added atoms. What any stress in that crystal adds to their difference is taken out. The comparison with measurements doesn't test that strain energy. The interface energy with no reservoir has each cell at the potentials that favour it least, of those that the two crystals allow. A relaxation has settled once its forces are under 0.12 eV/Å and the next step promises under 0.03 eV, or once they are under 0.35 eV/Å and two steps have gained under 0.03 eV.", "check_against_measurements": {"summary": "This method failed its comparison with measurements on such contacts. Against published electron barriers of 28 contacts on ZnO and β-Ga₂O₃, it was 0.57 eV off (root mean square), and 0.28 eV too low on average. The difference between two contacts was 0.75 eV off, which is worse than the 0.25 eV of predicting none, as it makes barriers vary with the metal far more than measured ones do. Compounds and interface energies are unchecked. That comparison came before the search was made to favour stoichiometric faces, and a rerun of most of its cases was still worse than predicting none. The calculated gaps of ZnO and β-Ga₂O₃ are only 2.50 and 4.19 eV, against a measured 3.35 (as quoted in Allen's thesis, University of Canterbury, 2008) and 4.88 (as quoted by Mock et al., Physical Review B 96, 245205, 2017), so hole barriers are probably too low. So these values are this method's, and aren't known to be a real contact's.", "properties": {}}, "notes": ["on this polar face the barrier is rough, as the potential's slope in the semiconductor's middle is followed in a straight line to the face", "every interface is clean and at 0 K; the search lets the outer 3 to 4 Å of each crystal mix, which for a reactive metal can take up most or all of the contact, as that may be only 11 Å thick", "the search is short and can miss the lowest arrangement, and the barriers have no image lowering or band bending", "the k-mesh is shifted to leave out the zone's centre, so states at a band's very edge aren't sampled; a negative barrier means that the Fermi level lies in the band, and its size is rough", "VASP supplied the band edges' small steps from the k-mesh to the true extrema, and the spin–orbit shift", "in choosing the cells, any more or less O than a stoichiometric face has was priced at whichever end of the semiconductor's range of chemical potentials favours it least", "the search could add or remove outer atoms, so the element that meets the contact needn't be the one that usually ends this face"], "caution": "Some of these results are doubtful; see the notes after them.", "electron_barrier_eV": null, "hole_barrier_eV": null, "hse06_band_gap_eV": 2.5, "interface_energy_J_per_m2": -2.6, "interface_energy_with_no_reservoir_J_per_m2": 0.36, "values_are": "means over the cells", "cells_without_a_result": 0, "barrier_standard_error_eV": null, "barrier_standard_error_is": null, "chemical_potentials_against_the_elements_eV": {"Zn": -1.64, "O": -1.64, "Ti": -0.59, "Ni": -0.59, "Ga": -0.59}, "cells": [{"contact_face": "(0001)", "contact_strains_percent": [-4.6, -4.6], "area_angstrom2": 36.3, "formula": "Ga12Ni11O41Ti16Zn36", "electron_barrier_eV": null, "hole_barrier_eV": null, "interface_energy_J_per_m2": -2.6, "rough_electron_barrier_at_the_opposite_face_eV": null, "k_mesh": [6, 6, 1], "largest_force_eV_per_angstrom": 0.05, "relaxation_settled": true, "thickest_mixed_layer_angstrom": 0.0, "contact_atoms": 39, "contact_atoms_over_3.6_angstrom_from_the_semiconductors": 23, "structure_from_the_learned_potential": {"lattice_angstrom": [[6.478, 0.0, 0.0], [-3.239, 5.61, 0.0], [-1.632, 2.81, 40.078]], "species": ["Ni", "Ni", "Ga", "Ga", "Ga", "Ti", "Ti", "Ti", "O", "O", "O", "O", "O", "Zn", "Zn", "Zn", "Zn", "O", "O", "O", "O", "Zn", "Zn", "Zn", "Zn", "O", "O", "O", "O", "Zn", "Zn", "Zn", "Zn", "O", "O", "O", "O", "Zn", "Zn", "Zn", "Zn", "O", "O", "O", "O", "Zn", "Zn", "Zn", "Zn", "O", "O", "O", "O", "Zn", "Zn", "Zn", "Zn", "O", "O", "O", "O", "Zn", "Zn", "Zn", "Zn", "Zn", "O", "O", "Zn", "Zn", "O", "O", "Zn", "O", "O", "Zn", "Zn", "O", "Zn", "Zn", "O", "O", "O", "O", "O", "Ti", "Ti", "Ti", "Ti", "Ga", "Ga", "Ga", "Ni", "Ni", "Ti", "Ti", "Ti", "Ni", "Ni", "Ni", "Ga", "Ga", "Ga", "Ti", "Ti", "Ti", "Ni", "Ni", "Ni", "Ga", "Ga", "Ga", "Ti", "Ti", "Ti", "Ni"], "cartesian_positions_angstrom": [[4.87, 0.933, -14.443], [-1.611, 4.674, -14.505], [2.464, 4.151, -14.246], [2.377, 1.405, -14.247], [0.043, 2.855, -14.246], [4.406, 2.805, -12.723], [0.24, 0.396, -12.718], [0.235, 5.217, -12.72], [4.868, 0.935, -12.507], [4.734, 2.868, -10.813], [0.011, 5.466, -10.811], [0.123, 0.077, -10.809], [1.62, 2.804, -10.739], [3.132, 1.789, -10.141], [-0.015, 2.002, -10.138], [1.746, 4.618, -10.139], [-1.616, 4.672, -10.03], [3.237, 1.837, -8.192], [-0.025, 1.89, -8.19], [1.652, 4.688, -8.19], [-1.617, 4.674, -8.123], [1.621, 2.804, -7.535], [0.032, 5.593, -7.492], [-0.0, 0.034, -7.491], [4.829, 2.785, -7.491], [0.002, 0.009, -5.542], [4.851, 2.804, -5.542], [0.005, 5.607, -5.542], [1.619, 2.807, -5.573], [1.626, 4.669, -4.89], [3.229, 1.868, -4.89], [-1.62, 4.675, -4.891], [0.002, 1.88, -4.89], [1.619, 4.675, -2.929], [3.239, 1.87, -2.929], [-1.619, 4.675, -2.929], [0.0, 1.87, -2.929], [0.0, 0.0, -2.296], [4.858, 2.805, -2.296], [0.0, 5.61, -2.296], [1.619, 2.805, -2.296], [0.0, 0.0, -0.316], [4.858, 2.805, -0.316], [0.0, 5.61, -0.316], [1.619, 2.805, -0.316], [1.619, 4.675, 0.316], [3.239, 1.87, 0.316], [-1.619, 4.675, 0.316], [0.0, 1.87, 0.316], [1.619, 4.675, 2.296], [3.239, 1.87, 2.296], [-1.619, 4.675, 2.296], [0.0, 1.87, 2.296], [0.0, 0.0, 2.929], [4.858, 2.805, 2.929], [0.0, 5.61, 2.929], [1.619, 2.805, 2.929], [0.004, -0.004, 4.92], [4.852, 2.804, 4.92], [-0.001, 5.61, 4.928], [1.62, 2.809, 4.921], [1.622, 4.676, 5.522], [3.234, 1.871, 5.522], [-1.621, 4.669, 5.522], [-0.002, 1.868, 5.497], [3.237, -0.002, 8.08], [-0.002, 1.867, 7.493], [-1.62, 4.658, 7.53], [1.592, 2.807, 8.1], [0.014, 0.017, 8.1], [1.631, 4.682, 7.531], [3.223, 1.876, 7.532], [-1.612, 2.779, 8.1], [0.047, 0.043, 10.118], [-1.612, 2.739, 10.118], [1.659, 4.697, 10.595], [3.19, 1.892, 10.591], [1.552, 2.825, 10.117], [-1.624, 4.623, 10.596], [-0.006, 1.868, 10.86], [3.235, -0.002, 10.097], [1.693, 5.004, 12.581], [-1.363, 4.438, 12.581], [2.898, 1.763, 12.577], [-0.007, 1.869, 12.963], [3.238, 0.0, 13.162], [1.714, 2.359, 13.965], [6.027, 0.142, 13.972], [-1.286, 3.122, 13.972], [0.752, 4.2, 15.554], [4.082, 1.361, 15.554], [-1.605, 5.666, 15.554], [3.238, 3.738, 15.527], [-0.004, 1.873, 16.019], [-1.42, 3.388, 17.318], [2.627, 5.5, 17.318], [2.019, 2.339, 17.318], [-0.004, 5.613, 17.326], [3.238, 3.74, 19.235], [-0.001, 1.872, 18.768], [0.843, 4.141, 19.01], [4.088, 1.468, 19.012], [-1.701, 5.614, 19.01], [-1.235, 3.282, 20.675], [2.631, 5.709, 20.677], [1.834, 2.233, 20.676], [-0.005, 5.612, 20.679], [3.238, 3.741, 22.101], [-0.002, 1.872, 22.575], [0.848, 4.144, 22.351], [4.081, 1.47, 22.352], [-1.7, 5.608, 22.354], [-1.387, 3.388, 24.014], [2.612, 5.527, 24.016], [2.003, 2.31, 24.015], [-0.004, 5.612, 24.035]]}, "structure_relaxed_in_r2scan": {"lattice_angstrom": [[6.478, 0.0, 0.0], [-3.239, 5.61, 0.0], [-1.626, 2.792, 40.054]], "species": ["Ni", "Ni", "Ga", "Ga", "Ga", "Ti", "Ti", "Ti", "O", "O", "O", "O", "O", "Zn", "Zn", "Zn", "Zn", "O", "O", "O", "O", "Zn", "Zn", "Zn", "Zn", "O", "O", "O", "O", "Zn", "Zn", "Zn", "Zn", "O", "O", "O", "O", "Zn", "Zn", "Zn", "Zn", "O", "O", "O", "O", "Zn", "Zn", "Zn", "Zn", "O", "O", "O", "O", "Zn", "Zn", "Zn", "Zn", "O", "O", "O", "O", "Zn", "Zn", "Zn", "Zn", "Zn", "O", "O", "Zn", "Zn", "O", "O", "Zn", "O", "O", "Zn", "Zn", "O", "Zn", "Zn", "O", "O", "O", "O", "O", "Ti", "Ti", "Ti", "Ti", "Ga", "Ga", "Ga", "Ni", "Ni", "Ti", "Ti", "Ti", "Ni", "Ni", "Ni", "Ga", "Ga", "Ga", "Ti", "Ti", "Ti", "Ni", "Ni", "Ni", "Ga", "Ga", "Ga", "Ti", "Ti", "Ti", "Ni"], "cartesian_positions_angstrom": [[4.868, 0.934, -14.439], [-1.617, 4.686, -14.472], [2.461, 4.171, -14.248], [2.386, 1.418, -14.256], [0.03, 2.86, -14.258], [4.394, 2.784, -12.739], [0.248, 0.438, -12.739], [0.242, 5.211, -12.735], [4.862, 0.934, -12.496], [4.72, 2.859, -10.791], [0.023, 5.452, -10.788], [0.126, 0.089, -10.796], [1.62, 2.8, -10.607], [3.143, 1.759, -10.143], [-0.043, 2.004, -10.138], [1.765, 4.639, -10.142], [-1.618, 4.671, -10.055], [3.244, 1.825, -8.165], [-0.035, 1.885, -8.162], [1.658, 4.694, -8.164], [-1.617, 4.671, -8.121], [1.623, 2.801, -7.571], [0.032, 5.583, -7.496], [0.009, 0.032, -7.494], [4.827, 2.788, -7.495], [0.004, 0.007, -5.528], [4.849, 2.803, -5.529], [0.006, 5.602, -5.53], [1.62, 2.804, -5.577], [1.628, 4.664, -4.905], [3.225, 1.867, -4.905], [-1.62, 4.674, -4.901], [0.004, 1.882, -4.905], [1.619, 4.675, -2.929], [3.239, 1.87, -2.929], [-1.619, 4.675, -2.929], [0.0, 1.87, -2.929], [0.0, 0.0, -2.296], [4.858, 2.805, -2.296], [0.0, 5.61, -2.296], [1.619, 2.805, -2.296], [0.0, 0.0, -0.316], [4.858, 2.805, -0.316], [0.0, 5.61, -0.316], [1.619, 2.805, -0.316], [1.619, 4.675, 0.316], [3.239, 1.87, 0.316], [-1.619, 4.675, 0.316], [0.0, 1.87, 0.316], [1.619, 4.675, 2.296], [3.239, 1.87, 2.296], [-1.619, 4.675, 2.296], [0.0, 1.87, 2.296], [0.0, 0.0, 2.929], [4.858, 2.805, 2.929], [0.0, 5.61, 2.929], [1.619, 2.805, 2.929], [0.004, -0.003, 4.907], [4.85, 2.802, 4.907], [-0.002, 5.61, 4.918], [1.617, 2.812, 4.907], [1.624, 4.679, 5.531], [3.23, 1.875, 5.532], [-1.622, 4.668, 5.532], [-0.003, 1.87, 5.506], [3.238, 0.0, 8.088], [-0.002, 1.87, 7.483], [-1.621, 4.649, 7.52], [1.584, 2.815, 8.132], [0.024, 0.024, 8.134], [1.64, 4.688, 7.519], [3.214, 1.883, 7.52], [-1.612, 2.771, 8.134], [0.073, 0.053, 10.126], [-1.617, 2.714, 10.126], [1.665, 4.724, 10.627], [3.167, 1.894, 10.622], [1.53, 2.848, 10.124], [-1.609, 4.609, 10.627], [-0.004, 1.872, 10.955], [3.235, 0.002, 10.065], [1.696, 5.158, 12.549], [-1.23, 4.361, 12.543], [2.763, 1.698, 12.539], [-0.004, 1.866, 13.01], [3.235, 0.007, 13.192], [1.729, 2.317, 14.032], [5.979, 0.16, 14.036], [-1.243, 3.169, 14.046], [0.775, 4.221, 15.593], [4.054, 1.378, 15.581], [-1.603, 5.632, 15.584], [3.236, 3.739, 15.466], [-0.005, 1.871, 16.053], [-1.426, 3.389, 17.361], [2.628, 5.483, 17.35], [2.01, 2.33, 17.336], [-0.004, 5.62, 17.372], [3.233, 3.745, 19.283], [-0.009, 1.864, 18.76], [0.854, 4.109, 19.008], [4.096, 1.5, 19.031], [-1.724, 5.617, 19.013], [-1.222, 3.3, 20.681], [2.63, 5.711, 20.675], [1.822, 2.218, 20.684], [0.006, 5.607, 20.655], [3.23, 3.742, 22.078], [-0.002, 1.858, 22.604], [0.849, 4.14, 22.349], [4.079, 1.479, 22.33], [-1.692, 5.602, 22.349], [-1.395, 3.376, 23.999], [2.624, 5.496, 24.0], [1.992, 2.307, 24.016], [0.009, 5.618, 24.036]]}}], "notes_on_the_results": {"why_null": "Values of electron_barrier_eV, hole_barrier_eV, barrier_standard_error_eV, barrier_standard_error_is and rough_electron_barrier_at_the_opposite_face_eV that aren't known to be sound are left out.", "notes": ["in cell 1 the two interfaces together hold much more O than the semiconductor's formula gives, as the search could add and remove atoms; a real contact with less O to draw on could have another barrier", "a negative interface energy may mean that the two crystals gain by reacting, or may come from where a free chemical potential was put in its range. The barrier is that of the arrangements found, and another search could give a different one", "the search could add or remove atoms at the chemical potentials given, as if from a reservoir, and the interface energy includes what that gained; had the two crystals been their only source, with pure elements left over, the same cells would give 0.36 J/m², or less if those elements reacted in turn", "the learned potential has no spin; in r²SCAN the moments were started parallel, and some may have turned over; no other start was tried, though another order may lie lower, and the real crystal may be antiferromagnetic or nonmagnetic"]}, "run_times": ["structure search with the learned potential PET-MAD (116 atoms): 617 s on 16 vCPUs (AMD EPYC).", "r²SCAN relaxation in our DFT code (116 atoms): 228 s on 16 vCPUs (Intel Xeon).", "r²SCAN single point in our DFT code (116 atoms): 2,541 s on 60 vCPUs (Intel Xeon).", "r²SCAN relaxation of the bulk contact, strained and unstrained, in our DFT code (9 atoms): 402 s on 4 vCPUs (Intel Xeon)."]}